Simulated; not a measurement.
{"material": "amorphous Hf₀.₉Zr₀.₁O₂ on 4H-SiC", "family": "amorphous insulators on GaN and silicon carbide", "design": {"channel": "4H-SiC", "host": "Hf", "guest": "Zr", "share": 0.1, "nitrogen": 0}, "what": "one periodic stack of amorphous Hf₀.₉Zr₀.₁O₂ and 4H-SiC(0001), with two interfaces", "formula": "Hf28Zr3C120H24O74Si120", "method": "Quenched from the melt with the learned potential PET-MAD, and partly relaxed in r²SCAN with the channel's inner planes held. The barriers use this stack's line-up, HSE06 edges for the channel, and dielectric-dependent PBE0 edges for the vibrating glass. The channel is two mirrored halves, whose backs are capped with hydrogen and face each other across a gap.", "check_against_measurements": {"summary": "Barriers for holes were compared with 18 photoemission values from three groups, mostly of simple oxides on GaN. A change of insulator within one group's values was 0.63 eV off, against 1.03 eV for predicting no change, but among the metal oxides alone it was hardly better than predicting no change. Barriers for electrons failed the same check (1.6 eV off, no better than no change), and oxynitrides, the interface's own dipole and the other properties are unchecked.", "properties": {"barrier for holes": {"bar": "missed, with an error in a change of 0.63 eV, where 0.5 was allowed and predicting no change gives 1.03", "least_change_taken_as_resolved": "0.65 eV"}}, "failed": {"barrier for electrons": "an error in a change of 1.63 eV, against a bar of 0.50 and 1.60 for predicting no change"}}, "known_limit": "Against 12 measured cases on GaN and SiC, ten of this method's conduction edges were within about 0.8 eV, as often high as low. MgO's was about 3 eV too low, and that of an oxide of Al and Ti 1.5 eV too high. So a change in the barrier for electrons between insulators was no better than predicting none.", "caveats": ["By our own rule, a cell is partly crystallised if its cations' strongest Bragg peak is over half a perfect crystal's. Glassy ones have 0.15 to 0.4 of it, and some lie between.", "The hybrid's gaps of these glasses can miss those of real films by about 2 eV either way. Silica's is 9.9 eV against a measured 8.9 (Afanas'ev and Stesmans, 2000), and MgO's barriers on GaN are 2.3 eV for holes and 0.1 for electrons, against a measured 1.2 and 2.8 (Supardan and colleagues, 2019)."], "against_photoemission": "This very pair wasn't compared. In the check's HfO₂ on 4H-SiC, the insulator's conduction edge over the channel's valence edge is 0.23 eV above one group's measured value, and the barrier for holes is 0.57 eV above one group's measured value. This design may miss by another amount.", "quench_ps": 13.8, "partly_crystallised": false, "strongest_bragg_peak_of_the_cations": 0.317, "barriers_ev": {"electrons": 0.974, "holes": 2.014}, "r2scan_gap_at_one_k_point_ev": 2.903, "largest_force_left_ev_angstrom": 0.099, "structure_from_learned_potential": {"lattice_angstrom": [[9.228, 5.328, 0.0], [-9.228, 5.328, 0.0], [0.0, 0.0, 43.86]], "sites_fractional": [["Si", 0.9971, 0.5009, 0.6245], ["Si", 0.1665, 0.8316, 0.6238], ["Si", 0.9966, 0.0018, 0.6247], ["Si", 0.1611, 0.3325, 0.6243], ["Si", 0.331, 0.6682, 0.6242], ["Si", 0.3306, 0.1653, 0.6269], ["Si", 0.4924, 0.4984, 0.6265], ["Si", 0.6623, 0.8309, 0.6261], ["Si", 0.4976, 0.9986, 0.6254], ["Si", 0.6666, 0.3363, 0.6258], ["Si", 0.8272, 0.6672, 0.6252], ["Si", 0.8313, 0.1672, 0.6252], ["C", 0.1649, 0.666, 0.6099], ["C", 0.3318, 0.001, 0.6108], ["C", 0.1654, 0.167, 0.6111], ["C", 0.329, 0.4995, 0.6109], ["C", 0.4984, 0.8331, 0.6106], ["C", 0.4965, 0.333, 0.6122], ["C", 0.6604, 0.664, 0.611], ["C", 0.8292, 0.9984, 0.611], ["C", 0.6642, 0.1675, 0.6116], ["C", 0.8309, 0.5021, 0.6105], ["C", 0.9978, 0.8338, 0.6115], ["C", 0.9968, 0.3338, 0.6101], ["Si", 0.1664, 0.6665, 0.5671], ["Si", 0.3333, 0.0006, 0.5676], ["Si", 0.1668, 0.1667, 0.5677], ["Si", 0.3329, 0.5, 0.5676], ["Si", 0.5, 0.8333, 0.5676], ["Si", 0.4993, 0.3333, 0.5683], ["Si", 0.6652, 0.6658, 0.5678], ["Si", 0.8323, 0.9994, 0.5677], ["Si", 0.6662, 0.1669, 0.568], ["Si", 0.8326, 0.5003, 0.5676], ["Si", 0.9994, 0.8333, 0.5677], ["Si", 0.9994, 0.3334, 0.5673], ["C", 0.1667, 0.5, 0.5532], ["C", 0.3333, 0.8333, 0.5532], ["C", 0.1667, 1.0, 0.5532], ["C", 0.3333, 0.3333, 0.5532], ["C", 0.5, 0.6667, 0.5532], ["C", 0.5, 0.1667, 0.5532], ["C", 0.6667, 0.5, 0.5532], ["C", 0.8333, 0.8333, 0.5532], ["C", 0.6667, 1.0, 0.5532], ["C", 0.8333, 0.3333, 0.5532], ["C", 0.0, 0.6667, 0.5532], ["C", 0.0, 0.1667, 0.5532], ["Si", 0.1667, 0.5, 0.51], ["Si", 0.3333, 0.8333, 0.51], ["Si", 0.1667, 1.0, 0.51], ["Si", 0.3333, 0.3333, 0.51], ["Si", 0.5, 0.6667, 0.51], ["Si", 0.5, 0.1667, 0.51], ["Si", 0.6667, 0.5, 0.51], ["Si", 0.8333, 0.8333, 0.51], ["Si", 0.6667, 1.0, 0.51], ["Si", 0.8333, 0.3333, 0.51], ["Si", 0.0, 0.6667, 0.51], ["Si", 0.0, 0.1667, 0.51], ["C", 0.1667, 0.6667, 0.4956], ["C", 0.3333, 0.0, 0.4956], ["C", 0.1667, 0.1667, 0.4956], ["C", 0.3333, 0.5, 0.4956], ["C", 0.5, 0.8333, 0.4956], ["C", 0.5, 0.3333, 0.4956], ["C", 0.6667, 0.6667, 0.4956], ["C", 0.8333, 0.0, 0.4956], ["C", 0.6667, 0.1667, 0.4956], ["C", 0.8333, 0.5, 0.4956], ["C", 0.0, 0.8333, 0.4956], ["C", 0.0, 0.3333, 0.4956], ["Si", 0.1667, 0.6667, 0.4526], ["Si", 0.3333, 0.0, 0.4526], ["Si", 0.1667, 0.1667, 0.4526], ["Si", 0.3333, 0.5, 0.4526], ["Si", 0.5, 0.8333, 0.4526], ["Si", 0.5, 0.3333, 0.4526], ["Si", 0.6667, 0.6667, 0.4526], ["Si", 0.8333, 0.0, 0.4526], ["Si", 0.6667, 0.1667, 0.4526], ["Si", 0.8333, 0.5, 0.4526], ["Si", 0.0, 0.8333, 0.4526], ["Si", 0.0, 0.3333, 0.4526], ["C", 1.0, 0.5, 0.4384], ["C", 0.1667, 0.8333, 0.4384], ["C", 0.0, 0.0, 0.4384], ["C", 0.1667, 0.3333, 0.4384], ["C", 0.3333, 0.6667, 0.4384], ["C", 0.3333, 0.1667, 0.4384], ["C", 0.5, 0.5, 0.4384], ["C", 0.6667, 0.8333, 0.4384], ["C", 0.5, 1.0, 0.4384], ["C", 0.6667, 0.3333, 0.4384], ["C", 0.8333, 0.6667, 0.4384], ["C", 0.8333, 0.1667, 0.4384], ["Si", 1.0, 0.5, 0.3952], ["Si", 0.1667, 0.8333, 0.3952], ["Si", 0.0, 0.0, 0.3952], ["Si", 0.1667, 0.3333, 0.3952], ["Si", 0.3333, 0.6667, 0.3952], ["Si", 0.3333, 0.1667, 0.3952], ["Si", 0.5, 0.5, 0.3952], ["Si", 0.6667, 0.8333, 0.3952], ["Si", 0.5, 1.0, 0.3952], ["Si", 0.6667, 0.3333, 0.3952], ["Si", 0.8333, 0.6667, 0.3952], ["Si", 0.8333, 0.1667, 0.3952], ["C", 0.1667, 0.6667, 0.3808], ["C", 0.3333, 0.0, 0.3808], ["C", 0.1667, 0.1667, 0.3808], ["C", 0.3333, 0.5, 0.3808], ["C", 0.5, 0.8333, 0.3808], ["C", 0.5, 0.3333, 0.3808], ["C", 0.6667, 0.6667, 0.3808], ["C", 0.8333, 0.0, 0.3808], ["C", 0.6667, 0.1667, 0.3808], ["C", 0.8333, 0.5, 0.3808], ["C", 0.0, 0.8333, 0.3808], ["C", 0.0, 0.3333, 0.3808], ["H", 0.1667, 0.6667, 0.3564], ["H", 0.3333, 0.0, 0.3564], ["H", 0.1667, 0.1667, 0.3564], ["H", 0.3333, 0.5, 0.3564], ["H", 0.5, 0.8333, 0.3564], ["H", 0.5, 0.3333, 0.3564], ["H", 0.6667, 0.6667, 0.3564], ["H", 0.8333, 0.0, 0.3564], ["H", 0.6667, 0.1667, 0.3564], ["H", 0.8333, 0.5, 0.3564], ["H", 0.0, 0.8333, 0.3564], ["H", 0.0, 0.3333, 0.3564], ["Si", 0.001, 0.5065, 0.0008], ["Si", 0.1704, 0.8382, 0.9991], ["Si", 0.0031, 0.0068, 0.9996], ["Si", 0.1724, 0.3398, 0.0009], ["Si", 0.3365, 0.6713, 0.0006], ["Si", 0.3357, 0.1674, 0.9997], ["Si", 0.5043, 0.5037, 0.0007], ["Si", 0.6677, 0.8367, 0.0006], ["Si", 0.5026, 0.0041, 0.9996], ["Si", 0.6717, 0.3404, 0.9987], ["Si", 0.8363, 0.6727, 0.0001], ["Si", 0.8384, 0.1735, 0.9996], ["C", 0.1687, 0.6711, 0.014], ["C", 0.336, 0.0031, 0.0145], ["C", 0.1703, 0.1716, 0.0138], ["C", 0.3366, 0.5038, 0.0149], ["C", 0.5021, 0.8378, 0.0145], ["C", 0.5022, 0.3347, 0.0135], ["C", 0.6692, 0.6709, 0.0146], ["C", 0.8362, 0.0052, 0.0141], ["C", 0.6706, 0.1718, 0.0131], ["C", 0.8354, 0.5052, 0.0149], ["C", 0.0038, 0.84, 0.0134], ["C", 0.0044, 0.3392, 0.0139], ["Si", 0.1669, 0.6676, 0.0573], ["Si", 0.3337, 0.0005, 0.0573], ["Si", 0.1674, 0.1674, 0.0573], ["Si", 0.3337, 0.5005, 0.0577], ["Si", 0.5002, 0.8342, 0.0574], ["Si", 0.5004, 0.3332, 0.057], ["Si", 0.6671, 0.6673, 0.0575], ["Si", 0.8338, 0.0008, 0.0573], ["Si", 0.6673, 0.1676, 0.0568], ["Si", 0.8334, 0.5007, 0.0575], ["Si", 0.0008, 0.8346, 0.057], ["Si", 0.0007, 0.3343, 0.0574], ["C", 0.1667, 0.5, 0.0716], ["C", 0.3333, 0.8333, 0.0716], ["C", 0.1667, 1.0, 0.0716], ["C", 0.3333, 0.3333, 0.0716], ["C", 0.5, 0.6667, 0.0716], ["C", 0.5, 0.1667, 0.0716], ["C", 0.6667, 0.5, 0.0716], ["C", 0.8333, 0.8333, 0.0716], ["C", 0.6667, 1.0, 0.0716], ["C", 0.8333, 0.3333, 0.0716], ["C", 0.0, 0.6667, 0.0716], ["C", 0.0, 0.1667, 0.0716], ["Si", 0.1667, 0.5, 0.1148], ["Si", 0.3333, 0.8333, 0.1148], ["Si", 0.1667, 1.0, 0.1148], ["Si", 0.3333, 0.3333, 0.1148], ["Si", 0.5, 0.6667, 0.1148], ["Si", 0.5, 0.1667, 0.1148], ["Si", 0.6667, 0.5, 0.1148], ["Si", 0.8333, 0.8333, 0.1148], ["Si", 0.6667, 1.0, 0.1148], ["Si", 0.8333, 0.3333, 0.1148], ["Si", 0.0, 0.6667, 0.1148], ["Si", 0.0, 0.1667, 0.1148], ["C", 0.1667, 0.6667, 0.1292], ["C", 0.3333, 0.0, 0.1292], ["C", 0.1667, 0.1667, 0.1292], ["C", 0.3333, 0.5, 0.1292], ["C", 0.5, 0.8333, 0.1292], ["C", 0.5, 0.3333, 0.1292], ["C", 0.6667, 0.6667, 0.1292], ["C", 0.8333, 0.0, 0.1292], ["C", 0.6667, 0.1667, 0.1292], ["C", 0.8333, 0.5, 0.1292], ["C", 0.0, 0.8333, 0.1292], ["C", 0.0, 0.3333, 0.1292], ["Si", 0.1667, 0.6667, 0.1722], ["Si", 0.3333, 0.0, 0.1722], ["Si", 0.1667, 0.1667, 0.1722], ["Si", 0.3333, 0.5, 0.1722], ["Si", 0.5, 0.8333, 0.1722], ["Si", 0.5, 0.3333, 0.1722], ["Si", 0.6667, 0.6667, 0.1722], ["Si", 0.8333, 0.0, 0.1722], ["Si", 0.6667, 0.1667, 0.1722], ["Si", 0.8333, 0.5, 0.1722], ["Si", 0.0, 0.8333, 0.1722], ["Si", 0.0, 0.3333, 0.1722], ["C", 1.0, 0.5, 0.1864], ["C", 0.1667, 0.8333, 0.1864], ["C", 0.0, 0.0, 0.1864], ["C", 0.1667, 0.3333, 0.1864], ["C", 0.3333, 0.6667, 0.1864], ["C", 0.3333, 0.1667, 0.1864], ["C", 0.5, 0.5, 0.1864], ["C", 0.6667, 0.8333, 0.1864], ["C", 0.5, 1.0, 0.1864], ["C", 0.6667, 0.3333, 0.1864], ["C", 0.8333, 0.6667, 0.1864], ["C", 0.8333, 0.1667, 0.1864], ["Si", 1.0, 0.5, 0.2296], ["Si", 0.1667, 0.8333, 0.2296], ["Si", 0.0, 0.0, 0.2296], ["Si", 0.1667, 0.3333, 0.2296], ["Si", 0.3333, 0.6667, 0.2296], ["Si", 0.3333, 0.1667, 0.2296], ["Si", 0.5, 0.5, 0.2296], ["Si", 0.6667, 0.8333, 0.2296], ["Si", 0.5, 1.0, 0.2296], ["Si", 0.6667, 0.3333, 0.2296], ["Si", 0.8333, 0.6667, 0.2296], ["Si", 0.8333, 0.1667, 0.2296], ["C", 0.1667, 0.6667, 0.244], ["C", 0.3333, 0.0, 0.244], ["C", 0.1667, 0.1667, 0.244], ["C", 0.3333, 0.5, 0.244], ["C", 0.5, 0.8333, 0.244], ["C", 0.5, 0.3333, 0.244], ["C", 0.6667, 0.6667, 0.244], ["C", 0.8333, 0.0, 0.244], ["C", 0.6667, 0.1667, 0.244], ["C", 0.8333, 0.5, 0.244], ["C", 0.0, 0.8333, 0.244], ["C", 0.0, 0.3333, 0.244], ["H", 0.1667, 0.6667, 0.2684], ["H", 0.3333, 0.0, 0.2684], ["H", 0.1667, 0.1667, 0.2684], ["H", 0.3333, 0.5, 0.2684], ["H", 0.5, 0.8333, 0.2684], ["H", 0.5, 0.3333, 0.2684], ["H", 0.6667, 0.6667, 0.2684], ["H", 0.8333, 0.0, 0.2684], ["H", 0.6667, 0.1667, 0.2684], ["H", 0.8333, 0.5, 0.2684], ["H", 0.0, 0.8333, 0.2684], ["H", 0.0, 0.3333, 0.2684], ["O", 0.0036, 0.0131, 0.6626], ["O", 0.3421, 0.3441, 0.9089], ["O", 0.0062, 0.1879, 0.9131], ["Hf", 0.2776, 0.5015, 0.6927], ["O", 0.5196, 0.6945, 0.7927], ["O", 0.7906, 0.4315, 0.8291], ["Hf", 0.5408, 0.0115, 0.8726], ["O", 0.5019, 0.8235, 0.8505], ["O", 0.4439, 0.3384, 0.847], ["Hf", 0.1856, 0.1748, 0.9319], ["O", 0.294, 0.4663, 0.7722], ["Hf", 0.3605, 0.8486, 0.6944], ["O", 0.4579, 0.5983, 0.7178], ["O", 0.9905, 0.5016, 0.9629], ["Hf", 0.6672, 0.8675, 0.8172], ["O", 0.1316, 0.332, 0.72], ["O", 0.2812, 0.9566, 0.7145], ["O", 0.2518, 0.7128, 0.776], ["O", 0.6275, 0.624, 0.8384], ["Hf", 0.4011, 0.6893, 0.7561], ["O", 0.5715, 0.1707, 0.7155], ["O", 0.6571, 0.8152, 0.6632], ["O", 0.6857, 0.3604, 0.9618], ["O", 0.8673, 0.8883, 0.9058], ["O", 0.6076, 0.4795, 0.7867], ["O", 0.4639, 0.1252, 0.8996], ["Hf", 0.0544, 0.5838, 0.7597], ["O", 0.7198, 0.0461, 0.9013], ["Hf", 0.9374, 0.524, 0.8649], ["O", 0.9285, 0.465, 0.726], ["O", 0.6851, 0.5069, 0.8989], ["O", 0.8347, 0.1191, 0.7249], ["O", 0.1401, 0.6079, 0.8509], ["O", 0.4741, 0.4973, 0.6646], ["O", 0.0065, 0.4387, 0.793], ["O", 0.9541, 0.3369, 0.8521], ["Hf", 0.7851, 0.6099, 0.8093], ["O", 0.1802, 0.3464, 0.9614], ["Hf", 0.1208, 0.9416, 0.6911], ["Hf", 0.8954, 0.1359, 0.8695], ["O", 0.8566, 0.183, 0.9618], ["O", 0.8452, 0.1698, 0.6618], ["O", 0.9924, 0.5069, 0.6615], ["O", 0.3406, 0.6644, 0.9637], ["O", 0.1026, 0.2101, 0.8532], ["O", 0.4797, 0.6403, 0.8994], ["O", 0.1842, 0.0166, 0.906], ["Zr", 0.1295, 0.3838, 0.8228], ["O", 0.7075, 0.2546, 0.7713], ["O", 0.4868, 0.9815, 0.6622], ["Hf", 0.3415, 0.9679, 0.9328], ["O", 0.0937, 0.0306, 0.7739], ["O", 0.8377, 0.6724, 0.9631], ["O", 0.9849, 0.6766, 0.9023], ["Hf", 0.8122, 0.5233, 0.9334], ["O", 0.3251, 0.6689, 0.6623], ["Hf", 0.9772, 0.1637, 0.693], ["Hf", 0.1998, 0.2415, 0.7535], ["O", 0.4355, 0.0625, 0.8426], ["O", 0.1829, 0.8453, 0.962], ["O", 0.3645, 0.2758, 0.7306], ["O", 0.7156, 0.0985, 0.843], ["O", 0.3317, 0.5136, 0.8436], ["O", 0.3296, 0.1598, 0.665], ["O", 0.9386, 0.6754, 0.7745], ["Hf", 0.8132, 0.9912, 0.9355], ["O", 0.1543, 0.3317, 0.6622], ["O", 0.6614, 0.4923, 0.7093], ["O", 0.9574, 0.1851, 0.8033], ["O", 0.1917, 0.512, 0.9099], ["O", 0.861, 0.9554, 0.847], ["Hf", 0.6586, 0.0885, 0.7435], ["O", 0.4963, 0.8785, 0.7299], ["O", 0.0059, 0.028, 0.9617], ["O", 0.8174, 0.6695, 0.6629], ["Hf", 0.3695, 0.5334, 0.9364], ["O", 0.1753, 0.8289, 0.6614], ["Hf", 0.5293, 0.5049, 0.876], ["Hf", 0.8028, 0.2558, 0.8076], ["O", 0.3642, 0.8455, 0.8996], ["O", 0.2338, 0.6372, 0.7186], ["Hf", 0.0111, 0.3701, 0.9326], ["Hf", 0.9929, 0.8469, 0.8808], ["Zr", 0.8588, 0.5243, 0.6917], ["O", 0.6727, 0.8464, 0.9634], ["O", 0.2387, 0.2637, 0.8031], ["Hf", 0.5008, 0.2841, 0.6975], ["O", 0.0554, 0.0504, 0.7202], ["O", 0.3198, 0.1507, 0.9616], ["O", 0.8775, 0.3959, 0.9058], ["O", 0.6743, 0.3513, 0.6633], ["Hf", 0.0426, 0.0544, 0.8168], ["Hf", 0.3219, 0.6647, 0.8732], ["Hf", 0.6494, 0.6715, 0.6943], ["O", 0.9151, 0.6949, 0.8476], ["Hf", 0.3362, 0.1399, 0.865], ["O", 0.7503, 0.7994, 0.7294], ["Hf", 0.4433, 0.4738, 0.8061], ["Zr", 0.9277, 0.85, 0.7514], ["O", 0.8342, 0.8329, 0.7963], ["O", 0.5004, 0.5057, 0.9637], ["O", 0.14, 0.9825, 0.8474], ["O", 0.9832, 0.7578, 0.7142], ["O", 0.6677, 0.9979, 0.7862], ["O", 0.4943, 0.0046, 0.9623]]}, "structure_after_r2scan": {"lattice_angstrom": [[9.228, 5.328, 0.0], [-9.228, 5.328, 0.0], [0.0, 0.0, 43.86]], "sites_fractional": [["Si", 0.9968, 0.4983, 0.6244], ["Si", 0.1664, 0.8291, 0.6233], ["Si", 0.9973, 0.9997, 0.6245], ["Si", 0.1614, 0.3307, 0.6244], ["Si", 0.3308, 0.6647, 0.6239], ["Si", 0.3311, 0.1628, 0.6266], ["Si", 0.4924, 0.4961, 0.6263], ["Si", 0.6629, 0.8281, 0.6261], ["Si", 0.4978, 0.9961, 0.625], ["Si", 0.6664, 0.3328, 0.6257], ["Si", 0.8276, 0.664, 0.6252], ["Si", 0.832, 0.1645, 0.6254], ["C", 0.1647, 0.6634, 0.6098], ["C", 0.3318, 0.9987, 0.6105], ["C", 0.1659, 0.1655, 0.6111], ["C", 0.3292, 0.4971, 0.6107], ["C", 0.4987, 0.8305, 0.6106], ["C", 0.4969, 0.331, 0.6123], ["C", 0.6611, 0.6618, 0.611], ["C", 0.8295, 0.9962, 0.6111], ["C", 0.6649, 0.165, 0.6116], ["C", 0.8307, 0.4994, 0.6105], ["C", 0.9976, 0.8313, 0.6115], ["C", 0.9969, 0.3316, 0.6102], ["Si", 0.1664, 0.6659, 0.5671], ["Si", 0.3333, 0.0003, 0.5676], ["Si", 0.1669, 0.1665, 0.5677], ["Si", 0.3327, 0.4995, 0.5675], ["Si", 0.5001, 0.8328, 0.5676], ["Si", 0.4993, 0.3329, 0.5682], ["Si", 0.6653, 0.6654, 0.5678], ["Si", 0.8323, 0.999, 0.5678], ["Si", 0.6664, 0.1664, 0.568], ["Si", 0.8325, 0.4998, 0.5676], ["Si", 0.9993, 0.8328, 0.5677], ["Si", 0.9993, 0.333, 0.5674], ["C", 0.1667, 0.5, 0.5532], ["C", 0.3333, 0.8333, 0.5532], ["C", 0.1667, 1.0, 0.5532], ["C", 0.3333, 0.3333, 0.5532], ["C", 0.5, 0.6667, 0.5532], ["C", 0.5, 0.1667, 0.5532], ["C", 0.6667, 0.5, 0.5532], ["C", 0.8333, 0.8333, 0.5532], ["C", 0.6667, 1.0, 0.5532], ["C", 0.8333, 0.3333, 0.5532], ["C", 0.0, 0.6667, 0.5532], ["C", 0.0, 0.1667, 0.5532], ["Si", 0.1667, 0.5, 0.51], ["Si", 0.3333, 0.8333, 0.51], ["Si", 0.1667, 1.0, 0.51], ["Si", 0.3333, 0.3333, 0.51], ["Si", 0.5, 0.6667, 0.51], ["Si", 0.5, 0.1667, 0.51], ["Si", 0.6667, 0.5, 0.51], ["Si", 0.8333, 0.8333, 0.51], ["Si", 0.6667, 1.0, 0.51], ["Si", 0.8333, 0.3333, 0.51], ["Si", 0.0, 0.6667, 0.51], ["Si", 0.0, 0.1667, 0.51], ["C", 0.1667, 0.6667, 0.4956], ["C", 0.3333, 0.0, 0.4956], ["C", 0.1667, 0.1667, 0.4956], ["C", 0.3333, 0.5, 0.4956], ["C", 0.5, 0.8333, 0.4956], ["C", 0.5, 0.3333, 0.4956], ["C", 0.6667, 0.6667, 0.4956], ["C", 0.8333, 0.0, 0.4956], ["C", 0.6667, 0.1667, 0.4956], ["C", 0.8333, 0.5, 0.4956], ["C", 0.0, 0.8333, 0.4956], ["C", 0.0, 0.3333, 0.4956], ["Si", 0.1667, 0.6667, 0.4526], ["Si", 0.3333, 0.0, 0.4526], ["Si", 0.1667, 0.1667, 0.4526], ["Si", 0.3333, 0.5, 0.4526], ["Si", 0.5, 0.8333, 0.4526], ["Si", 0.5, 0.3333, 0.4526], ["Si", 0.6667, 0.6667, 0.4526], ["Si", 0.8333, 0.0, 0.4526], ["Si", 0.6667, 0.1667, 0.4526], ["Si", 0.8333, 0.5, 0.4526], ["Si", 0.0, 0.8333, 0.4526], ["Si", 0.0, 0.3333, 0.4526], ["C", 1.0, 0.5, 0.4384], ["C", 0.1667, 0.8333, 0.4384], ["C", 0.0, 0.0, 0.4384], ["C", 0.1667, 0.3333, 0.4384], ["C", 0.3333, 0.6667, 0.4384], ["C", 0.3333, 0.1667, 0.4384], ["C", 0.5, 0.5, 0.4384], ["C", 0.6667, 0.8333, 0.4384], ["C", 0.5, 1.0, 0.4384], ["C", 0.6667, 0.3333, 0.4384], ["C", 0.8333, 0.6667, 0.4384], ["C", 0.8333, 0.1667, 0.4384], ["Si", 1.0, 0.5, 0.3952], ["Si", 0.1667, 0.8333, 0.3952], ["Si", 0.0, 0.0, 0.3952], ["Si", 0.1667, 0.3333, 0.3952], ["Si", 0.3333, 0.6667, 0.3952], ["Si", 0.3333, 0.1667, 0.3952], ["Si", 0.5, 0.5, 0.3952], ["Si", 0.6667, 0.8333, 0.3952], ["Si", 0.5, 1.0, 0.3952], ["Si", 0.6667, 0.3333, 0.3952], ["Si", 0.8333, 0.6667, 0.3952], ["Si", 0.8333, 0.1667, 0.3952], ["C", 0.1667, 0.6667, 0.3808], ["C", 0.3333, 0.0, 0.3808], ["C", 0.1667, 0.1667, 0.3808], ["C", 0.3333, 0.5, 0.3808], ["C", 0.5, 0.8333, 0.3808], ["C", 0.5, 0.3333, 0.3808], ["C", 0.6667, 0.6667, 0.3808], ["C", 0.8333, 0.0, 0.3808], ["C", 0.6667, 0.1667, 0.3808], ["C", 0.8333, 0.5, 0.3808], ["C", 0.0, 0.8333, 0.3808], ["C", 0.0, 0.3333, 0.3808], ["H", 0.1667, 0.6667, 0.3564], ["H", 0.3333, 0.0, 0.3564], ["H", 0.1667, 0.1667, 0.3564], ["H", 0.3333, 0.5, 0.3564], ["H", 0.5, 0.8333, 0.3564], ["H", 0.5, 0.3333, 0.3564], ["H", 0.6667, 0.6667, 0.3564], ["H", 0.8333, 0.0, 0.3564], ["H", 0.6667, 0.1667, 0.3564], ["H", 0.8333, 0.5, 0.3564], ["H", 0.0, 0.8333, 0.3564], ["H", 0.0, 0.3333, 0.3564], ["Si", 0.9998, 0.5031, 0.0005], ["Si", 0.1702, 0.8357, 0.9986], ["Si", 0.002, 0.0037, 0.9992], ["Si", 0.1718, 0.337, 0.0006], ["Si", 0.3357, 0.6687, 0.0003], ["Si", 0.3351, 0.1651, 0.9996], ["Si", 0.5037, 0.5013, 0.0006], ["Si", 0.6671, 0.8342, 0.0002], ["Si", 0.5021, 0.0018, 0.9995], ["Si", 0.67, 0.3367, 0.9989], ["Si", 0.8353, 0.6695, 0.9999], ["Si", 0.8371, 0.1699, 0.9993], ["C", 0.1678, 0.6684, 0.0137], ["C", 0.3355, 0.001, 0.0143], ["C", 0.1694, 0.1689, 0.0136], ["C", 0.3359, 0.5017, 0.0147], ["C", 0.5015, 0.8355, 0.0142], ["C", 0.5013, 0.3326, 0.0136], ["C", 0.6689, 0.6688, 0.0144], ["C", 0.8353, 0.0024, 0.0139], ["C", 0.67, 0.1691, 0.0131], ["C", 0.8347, 0.5026, 0.0147], ["C", 0.0032, 0.8372, 0.013], ["C", 0.0035, 0.3363, 0.0136], ["Si", 0.1667, 0.6672, 0.0571], ["Si", 0.3336, 0.0001, 0.0572], ["Si", 0.1672, 0.1669, 0.0572], ["Si", 0.3336, 0.5001, 0.0576], ["Si", 0.5001, 0.8337, 0.0573], ["Si", 0.5002, 0.3327, 0.057], ["Si", 0.667, 0.667, 0.0573], ["Si", 0.8336, 0.0003, 0.0571], ["Si", 0.6672, 0.167, 0.0568], ["Si", 0.8334, 0.5004, 0.0574], ["Si", 0.0007, 0.8341, 0.0568], ["Si", 0.0006, 0.3337, 0.0572], ["C", 0.1667, 0.5, 0.0716], ["C", 0.3333, 0.8333, 0.0716], ["C", 0.1667, 1.0, 0.0716], ["C", 0.3333, 0.3333, 0.0716], ["C", 0.5, 0.6667, 0.0716], ["C", 0.5, 0.1667, 0.0716], ["C", 0.6667, 0.5, 0.0716], ["C", 0.8333, 0.8333, 0.0716], ["C", 0.6667, 1.0, 0.0716], ["C", 0.8333, 0.3333, 0.0716], ["C", 0.0, 0.6667, 0.0716], ["C", 0.0, 0.1667, 0.0716], ["Si", 0.1667, 0.5, 0.1148], ["Si", 0.3333, 0.8333, 0.1148], ["Si", 0.1667, 1.0, 0.1148], ["Si", 0.3333, 0.3333, 0.1148], ["Si", 0.5, 0.6667, 0.1148], ["Si", 0.5, 0.1667, 0.1148], ["Si", 0.6667, 0.5, 0.1148], ["Si", 0.8333, 0.8333, 0.1148], ["Si", 0.6667, 1.0, 0.1148], ["Si", 0.8333, 0.3333, 0.1148], ["Si", 0.0, 0.6667, 0.1148], ["Si", 0.0, 0.1667, 0.1148], ["C", 0.1667, 0.6667, 0.1292], ["C", 0.3333, 0.0, 0.1292], ["C", 0.1667, 0.1667, 0.1292], ["C", 0.3333, 0.5, 0.1292], ["C", 0.5, 0.8333, 0.1292], ["C", 0.5, 0.3333, 0.1292], ["C", 0.6667, 0.6667, 0.1292], ["C", 0.8333, 0.0, 0.1292], ["C", 0.6667, 0.1667, 0.1292], ["C", 0.8333, 0.5, 0.1292], ["C", 0.0, 0.8333, 0.1292], ["C", 0.0, 0.3333, 0.1292], ["Si", 0.1667, 0.6667, 0.1722], ["Si", 0.3333, 0.0, 0.1722], ["Si", 0.1667, 0.1667, 0.1722], ["Si", 0.3333, 0.5, 0.1722], ["Si", 0.5, 0.8333, 0.1722], ["Si", 0.5, 0.3333, 0.1722], ["Si", 0.6667, 0.6667, 0.1722], ["Si", 0.8333, 0.0, 0.1722], ["Si", 0.6667, 0.1667, 0.1722], ["Si", 0.8333, 0.5, 0.1722], ["Si", 0.0, 0.8333, 0.1722], ["Si", 0.0, 0.3333, 0.1722], ["C", 1.0, 0.5, 0.1864], ["C", 0.1667, 0.8333, 0.1864], ["C", 0.0, 0.0, 0.1864], ["C", 0.1667, 0.3333, 0.1864], ["C", 0.3333, 0.6667, 0.1864], ["C", 0.3333, 0.1667, 0.1864], ["C", 0.5, 0.5, 0.1864], ["C", 0.6667, 0.8333, 0.1864], ["C", 0.5, 1.0, 0.1864], ["C", 0.6667, 0.3333, 0.1864], ["C", 0.8333, 0.6667, 0.1864], ["C", 0.8333, 0.1667, 0.1864], ["Si", 1.0, 0.5, 0.2296], ["Si", 0.1667, 0.8333, 0.2296], ["Si", 0.0, 0.0, 0.2296], ["Si", 0.1667, 0.3333, 0.2296], ["Si", 0.3333, 0.6667, 0.2296], ["Si", 0.3333, 0.1667, 0.2296], ["Si", 0.5, 0.5, 0.2296], ["Si", 0.6667, 0.8333, 0.2296], ["Si", 0.5, 1.0, 0.2296], ["Si", 0.6667, 0.3333, 0.2296], ["Si", 0.8333, 0.6667, 0.2296], ["Si", 0.8333, 0.1667, 0.2296], ["C", 0.1667, 0.6667, 0.244], ["C", 0.3333, 0.0, 0.244], ["C", 0.1667, 0.1667, 0.244], ["C", 0.3333, 0.5, 0.244], ["C", 0.5, 0.8333, 0.244], ["C", 0.5, 0.3333, 0.244], ["C", 0.6667, 0.6667, 0.244], ["C", 0.8333, 0.0, 0.244], ["C", 0.6667, 0.1667, 0.244], ["C", 0.8333, 0.5, 0.244], ["C", 0.0, 0.8333, 0.244], ["C", 0.0, 0.3333, 0.244], ["H", 0.1667, 0.6667, 0.2684], ["H", 0.3333, 0.0, 0.2684], ["H", 0.1667, 0.1667, 0.2684], ["H", 0.3333, 0.5, 0.2684], ["H", 0.5, 0.8333, 0.2684], ["H", 0.5, 0.3333, 0.2684], ["H", 0.6667, 0.6667, 0.2684], ["H", 0.8333, 0.0, 0.2684], ["H", 0.6667, 0.1667, 0.2684], ["H", 0.8333, 0.5, 0.2684], ["H", 0.0, 0.8333, 0.2684], ["H", 0.0, 0.3333, 0.2684], ["O", 0.0061, 0.0096, 0.6624], ["O", 0.3424, 0.3382, 0.9089], ["O", 0.0062, 0.1816, 0.9123], ["Hf", 0.2797, 0.4969, 0.6937], ["O", 0.5167, 0.6492, 0.7919], ["O", 0.8043, 0.4319, 0.8295], ["Hf", 0.5415, 0.0029, 0.871], ["O", 0.5044, 0.813, 0.8493], ["O", 0.4462, 0.3222, 0.8478], ["Hf", 0.1858, 0.1675, 0.9317], ["O", 0.2788, 0.436, 0.7761], ["Hf", 0.3565, 0.8394, 0.6923], ["O", 0.4598, 0.5919, 0.719], ["O", 0.9877, 0.4943, 0.9625], ["Hf", 0.6513, 0.8256, 0.8163], ["O", 0.1384, 0.3248, 0.7202], ["O", 0.293, 0.962, 0.7131], ["O", 0.2705, 0.7116, 0.7754], ["O", 0.6246, 0.6076, 0.8384], ["Hf", 0.4319, 0.7077, 0.7568], ["O", 0.5905, 0.1719, 0.7164], ["O", 0.6579, 0.8097, 0.6632], ["O", 0.6818, 0.3511, 0.962], ["O", 0.8684, 0.8835, 0.905], ["O", 0.6168, 0.4556, 0.7884], ["O", 0.4614, 0.1131, 0.8977], ["Hf", 0.0726, 0.5833, 0.7587], ["O", 0.7203, 0.0377, 0.8998], ["Hf", 0.9459, 0.52, 0.8663], ["O", 0.9319, 0.4602, 0.7266], ["O", 0.6843, 0.4975, 0.8994], ["O", 0.8422, 0.1107, 0.726], ["O", 0.1472, 0.6302, 0.8535], ["O", 0.4734, 0.4953, 0.6644], ["O", 0.0188, 0.4356, 0.7914], ["O", 0.9747, 0.3414, 0.8512], ["Hf", 0.7923, 0.6021, 0.8097], ["O", 0.1801, 0.3419, 0.9611], ["Hf", 0.1288, 0.9437, 0.6906], ["Hf", 0.8967, 0.133, 0.8681], ["O", 0.8557, 0.1771, 0.9613], ["O", 0.8472, 0.1659, 0.6622], ["O", 0.9925, 0.504, 0.6615], ["O", 0.3389, 0.6611, 0.9632], ["O", 0.0986, 0.1885, 0.8518], ["O", 0.4812, 0.6305, 0.8993], ["O", 0.1862, 0.0093, 0.9056], ["Zr", 0.1403, 0.3638, 0.8183], ["O", 0.6897, 0.2026, 0.7762], ["O", 0.4864, 0.9802, 0.6618], ["Hf", 0.3451, 0.9583, 0.9322], ["O", 0.0864, 0.0124, 0.7734], ["O", 0.8353, 0.6655, 0.9628], ["O", 0.9863, 0.6662, 0.9044], ["Hf", 0.8103, 0.5129, 0.9342], ["O", 0.3254, 0.6625, 0.662], ["Hf", 0.9808, 0.1596, 0.6927], ["Hf", 0.1993, 0.2248, 0.7536], ["O", 0.4219, 0.0375, 0.8414], ["O", 0.1844, 0.8427, 0.9615], ["O", 0.3678, 0.2628, 0.7316], ["O", 0.7188, 0.1127, 0.8426], ["O", 0.3262, 0.4967, 0.8437], ["O", 0.3297, 0.1543, 0.6648], ["O", 0.9473, 0.6651, 0.7747], ["Hf", 0.8122, 0.9864, 0.9348], ["O", 0.1551, 0.3305, 0.6623], ["O", 0.6598, 0.4821, 0.7089], ["O", 0.9542, 0.1709, 0.8021], ["O", 0.1915, 0.5047, 0.9094], ["O", 0.8436, 0.9474, 0.8445], ["Hf", 0.6584, 0.0673, 0.7427], ["O", 0.503, 0.8713, 0.7244], ["O", 0.0051, 0.0238, 0.9613], ["O", 0.8166, 0.6621, 0.6631], ["Hf", 0.3692, 0.5298, 0.9366], ["O", 0.1744, 0.825, 0.6609], ["Hf", 0.5251, 0.4891, 0.8773], ["Hf", 0.8194, 0.2676, 0.8091], ["O", 0.3722, 0.8363, 0.8997], ["O", 0.2352, 0.6332, 0.7186], ["Hf", 0.0115, 0.363, 0.9325], ["Hf", 0.994, 0.8338, 0.883], ["Zr", 0.8598, 0.5171, 0.6922], ["O", 0.6724, 0.8427, 0.9629], ["O", 0.241, 0.2324, 0.8037], ["Hf", 0.504, 0.2703, 0.6983], ["O", 0.0591, 0.045, 0.7198], ["O", 0.3196, 0.1484, 0.9615], ["O", 0.8763, 0.385, 0.9057], ["O", 0.6725, 0.3434, 0.6632], ["Hf", 0.03, 0.0298, 0.8166], ["Hf", 0.3224, 0.6537, 0.8726], ["Hf", 0.6474, 0.6618, 0.6936], ["O", 0.9073, 0.6836, 0.8498], ["Hf", 0.3274, 0.1195, 0.8635], ["O", 0.7526, 0.7872, 0.729], ["Hf", 0.4469, 0.4418, 0.8068], ["Zr", 0.9302, 0.834, 0.7505], ["O", 0.8329, 0.8146, 0.796], ["O", 0.4996, 0.5018, 0.9636], ["O", 0.1283, 0.9603, 0.8471], ["O", 0.9936, 0.7532, 0.7137], ["O", 0.6077, 0.9065, 0.7792], ["O", 0.4963, 0.0016, 0.9621]]}, "definitions": "The barrier for holes is the channel's valence edge less the insulator's, and that for electrons is the insulator's conduction edge less the channel's. By our own rule, the glass's valence edge passes over one filled level for every 20 anions, which in oxides usually puts it 0.2 to 0.7 eV under the highest, and with nitrogen can put it further. Its conduction edge passes over up to as many empty levels that are spread over fewer than ten atoms.", "run_times": ["r²SCAN and HSE06 on the channel's crystal (8 atoms): 8 s on 16 vCPUs (Intel Xeon).", "melt, quench and vibrations of the glass with PET-MAD, 6 runs (99 atoms): 1,699 to 2,197 s each on 4 vCPUs (AMD EPYC).", "r²SCAN relaxation of the glass in the DFT code, 6 runs (99 atoms): 256 to 1,039 s each on 16 vCPUs (AMD EPYC, Intel Xeon).", "levels of the glass in the DFT code, once with HSE06 and twice with dielectric-dependent PBE0, 6 runs (99 atoms): 452 to 1,726 s each on 16 vCPUs (AMD EPYC, Intel Xeon).", "melt and quench of the insulator on the channel with PET-MAD, 10 runs (273 atoms): 716 to 1,701 s each on 16 vCPUs (AMD EPYC, Intel Xeon).", "r²SCAN relaxation of the stack in the DFT code, 10 runs (369 atoms): 267 to 666 s each on 16 vCPUs (AMD EPYC, Intel Xeon)."]}